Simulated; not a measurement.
{"formula": "Na2NiCl5", "space_group": "P2_1/m", "property": "effective masses", "method": {"name": "r²SCAN+U+rVV10 without spin–orbit coupling or phonons, as the bare bands' conductivity masses, averaged over each edge's carriers at 300 K", "program": "The DFT code and BoltzTraP2 26.3.1"}, "notes": ["A carrier's mass is the harmonic mean over directions.", "The distance to the next band is the least at one k-point, among the states within 0.1 eV of the edge.", "The moments are held in their order, which a real crystal may have lost at 300 K. Another order, even of nearly the same energy, can halve or double a heavy mass.", "Values are capped at 50 mₑ. A heavier mass is only rough, and the interpolation's noise can make it far too light.", "These masses can depend strongly on the U, and with the same U two codes differed by a quarter in one of our tests. Real carriers in such a crystal may hop as small polarons, which are left out.", "The remaining notes are on the crystal's structure and ground state.", "In our tests on five chlorides and bromides, the gap in r²SCAN with a U was up to 1.5 eV too narrow.", "r²SCAN+U+rVV10 can choose the wrong magnetic order, or give one to a crystal that really has none."], "caution": "Some of these results are doubtful; see the notes after them.", "values": {"electron_mass_mₑ": 2.6, "electron_masses_by_direction_mₑ": {"along b": 1.1, "along [101]": 5.3, "at 14° from [10−1]": "over 50"}, "electron_density_of_states_mass_mₑ": 4.2, "effective_density_of_conduction_states_at_300_K_per_cm3": 2.2e+20, "distance_to_the_next_conduction_band_of_its_spin_eV": 0.43, "hole_mass_mₑ": 8.3, "hole_masses_by_direction_mₑ": {"at 5° from [10−1]": 4.6, "at 18° from [101]": 11, "along b": 18}, "hole_density_of_states_mass_mₑ": 14, "effective_density_of_valence_states_at_300_K_per_cm3": 1.4e+21, "distance_to_the_next_valence_band_of_its_spin_eV": 0.0}, "structure": {"cell": {"a": 5.357, "b": 11.757, "c": 6.601, "beta": 110.31}, "sites": [["Na", "4f", 0.1763, 0.0803, 0.3325], ["Ni", "2e", 0.8294, 0.25, 0.6374], ["Cl", "2e", 0.2776, 0.25, 0.6245], ["Cl", "4f", 0.0901, 0.6188, 0.1082], ["Cl", "4f", 0.3044, 0.6131, 0.6178]], "relaxed_in": "r²SCAN+U+rVV10 (U = 2.4 eV on Ni)", "starting_structure": "a calculated one from the Alexandria database"}, "ground_state": {"method": "r²SCAN+U+rVV10", "program": "dft", "energy_above_hull_meV_per_atom": 137, "magnetic_order": "antiferromagnetic"}, "notes_on_the_results": {"notes": ["Electrons: 1.06 mₑ along b, 5.28 along [101] and 220 at 14° from [10−1], with a harmonic mean of 2.65. Their density-of-states mass, with all bands and valleys, is 4.20 mₑ. At the edge's own wavevector, the next band of its spin lies 0.71 eV higher. Among the states within 0.1 eV of the edge, that vertical distance falls to about 0.43 eV.", "HSE06 puts a band edge in another valley, so the masses may differ from these.", "The gap of these bands, 0.59 eV, is well under HSE06's, 1.54, but HSE06 can overstate the gaps of such compounds, so either may be the nearer.", "The real crystal may be a metal, without these band edges.", "The magnetic cell is twice as large as the crystal's primitive cell. That folds the bands, so the next band can be the same one, brought from another wavevector.", "The remaining notes are on the crystal's structure and ground state.", "The crystal's relaxation began in space group Cmcm with 16 atoms in the primitive cell, and didn't keep that symmetry.", "In rougher runs, whose k-points may differ, another magnetic order lies only 1.0 meV per Ni above the one that is given, and has a gap in r²SCAN+U+rVV10 that is about 0.3 eV wider."], "on_the_method": {"known_error": "We have no test on magnets or on bands as narrow as its holes', whose masses depend strongly on the functional and the U, and whose real carriers often hop as small polarons."}}, "run_times": {"this_property": ["r²SCAN+U+rVV10 single point with band energies, 9 runs (32 atoms, 48 k-points, spin-polarised): from 36 s (bands at 2 k-points) to 4.2 min (bands at 252 k-points) on 16 vCPUs (Intel Xeon), summing to 25 min.", "BoltzTraP2, band interpolation and Boltzmann transport (32 atoms, 34 bands, 676 irreducible k-points): 35 s on 4 vCPUs (AMD EPYC).", "Together these used 6.6 vCPU-hours."]}}